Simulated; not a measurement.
{"material": "amorphous Sr₀.₆Si₀.₄O₁.₄ on Si", "family": "amorphous insulators on silicon, germanium and other cubic channels", "design": {"channel": "Si", "host": "Sr", "guest": "Si", "share": 0.4, "nitrogen": 0}, "what": "one periodic stack of amorphous Sr₀.₆Si₀.₄O₁.₄ and Si(001), with two interfaces", "formula": "Sr30O86Si108", "method": "A stack is periodic, with two abrupt interfaces on Si(001), and has no native oxide, interlayer, hydrogen or fixed charge. The insulator has just enough extra anions to take the electrons of the faces' cut bonds. The insulator was melted and quenched between the faces by the learned potential PET-MAD, with every mass set to 25 u, under restraints that keep the channel whole, its back bonds free of anions, the anions apart and the film unpolarised. Then r²SCAN relaxed it for up to about eight steps at one k-point, with the channel's inner planes held, and lined up the two sides by the potentials at their atoms. The insulator's edges are medians over 6 cells of the glass alone, which PET-MAD quenched and r²SCAN relaxed. They are from PBE0 with 1/ε∞ of exact exchange, in one snapshot of PET-MAD's zero-point and 300 K vibrations. The channel's edges are HSE06's at r²SCAN's lattice, with the valence edge raised as spin–orbit coupling raises r²SCAN's. The code is our DFT code, but for the channel's lattice and spin–orbit shift and the glass's ε∞, which are VASP's.", "check_against_measurements": {"summary": "This method failed its check, against internal photoemission from one group on 12 channels and photoemission from seven groups on silicon. Between channels, a change in the insulator's conduction edge over the channel's valence edge was 0.68 eV off (root mean square), where 0.5 was allowed and predicting no change gives 0.70. A change of insulator was 0.69 eV off for electrons, against 0.64, and 0.87 for holes, against 0.92. Without silica, both were about twice as far off as predicting no change. Against internal photoemission, the conduction edges of insulators other than silica lay 0.5 eV too low on silicon, on average, and 0.5 eV too high on germanium. Barriers for holes were 0.7 eV too high on average, and Al₂O₃'s and HfO₂'s on silicon 0.9 to 2.3 eV too high. Nine of the alloy channels weren't compared, SiGe among them. The channel's gap, which the barrier for electrons subtracts, is unchecked, as are the density, the permittivity and the bonds.", "properties": {}}, "caveats": ["The potential feels no long-range field, and it sets where the ions near the interface end up, and so the interface's dipole. Melting eight pairs again in r²SCAN moved their mean barriers by up to 0.7 eV, and the standard errors leave that out.", "A stack has a gap if r²SCAN gives it over 0.3 eV at its one k-point. The others are averaged in, and the mean is unsound if they are the majority.", "By our own rule, a cell is partly crystallised if its cations' strongest Bragg peak is over half a perfect crystal's. Glassy ones have 0.15 to 0.4 of it, and some lie between.", "The hybrid's gaps of these glasses can miss those of real films by about 2 eV either way. Silica's is 9.9 eV against a measured 8.9 (Afanas'ev and Stesmans, 2000)."], "this_stack": {"electron_barrier_ev": 2.32, "hole_barrier_ev": 2.924, "r2scan_gap_at_one_k_point_ev": 1.193}, "mean_of_all_stacks": {"electron_barrier_ev": 1.841, "hole_barrier_ev": 3.411, "percent_with_a_gap": 100.0}, "partly_crystallised": false, "strongest_bragg_peak_of_the_cations": 0.216, "mean_atom_of_the_channel_faces": {"bonds_to_insulator_anions": 2.0, "bonds_to_insulator_cations": 0.0, "bonds_along_the_face": 0.0, "share_with_under_four_bonds": 0.0}, "largest_force_left_ev_angstrom": 0.264, "quench_ps": 13.8, "structure_from_learned_potential": {"lattice_angstrom": [[10.88, 0.0, 0.0], [0.0, 10.88, 0.0], [0.0, 0.0, 33.777]], "sites_fractional": [["Si", 0.9795, 0.982, 0.404], ["Si", 0.2864, 0.2768, 0.4057], ["Si", 0.9979, 0.4639, 0.4066], ["Si", 0.2659, 0.7594, 0.4023], ["Si", 0.4783, 0.9712, 0.4062], ["Si", 0.7725, 0.2673, 0.4026], ["Si", 0.4838, 0.4985, 0.4053], ["Si", 0.7747, 0.77, 0.4053], ["Si", 0.1349, 0.3681, 0.3629], ["Si", 0.3823, 0.1241, 0.3654], ["Si", 0.1221, 0.8726, 0.3642], ["Si", 0.3763, 0.626, 0.3614], ["Si", 0.6267, 0.3816, 0.3662], ["Si", 0.8754, 0.1231, 0.3624], ["Si", 0.6266, 0.8715, 0.3652], ["Si", 0.8865, 0.6213, 0.3682], ["Si", 0.0029, 0.2481, 0.3224], ["Si", 0.2491, 0.0028, 0.3241], ["Si", 0.0004, 0.7468, 0.3235], ["Si", 0.2496, 0.5004, 0.3221], ["Si", 0.5039, 0.252, 0.3241], ["Si", 0.7468, 0.9994, 0.323], ["Si", 0.5032, 0.751, 0.3224], ["Si", 0.7534, 0.5046, 0.3249], ["Si", 0.125, 0.125, 0.2818], ["Si", 0.375, 0.375, 0.2818], ["Si", 0.125, 0.625, 0.2818], ["Si", 0.375, 0.875, 0.2818], ["Si", 0.625, 0.125, 0.2818], ["Si", 0.875, 0.375, 0.2818], ["Si", 0.625, 0.625, 0.2818], ["Si", 0.875, 0.875, 0.2818], ["Si", 0.0, 0.0, 0.2416], ["Si", 0.25, 0.25, 0.2416], ["Si", 0.0, 0.5, 0.2416], ["Si", 0.25, 0.75, 0.2416], ["Si", 0.5, 0.0, 0.2416], ["Si", 0.75, 0.25, 0.2416], ["Si", 0.5, 0.5, 0.2416], ["Si", 0.75, 0.75, 0.2416], ["Si", 0.125, 0.375, 0.2013], ["Si", 0.375, 0.125, 0.2013], ["Si", 0.125, 0.875, 0.2013], ["Si", 0.375, 0.625, 0.2013], ["Si", 0.625, 0.375, 0.2013], ["Si", 0.875, 0.125, 0.2013], ["Si", 0.625, 0.875, 0.2013], ["Si", 0.875, 0.625, 0.2013], ["Si", 0.0, 0.25, 0.161], ["Si", 0.25, 0.0, 0.161], ["Si", 0.0, 0.75, 0.161], ["Si", 0.25, 0.5, 0.161], ["Si", 0.5, 0.25, 0.161], ["Si", 0.75, 0.0, 0.161], ["Si", 0.5, 0.75, 0.161], ["Si", 0.75, 0.5, 0.161], ["Si", 0.125, 0.125, 0.1208], ["Si", 0.375, 0.375, 0.1208], ["Si", 0.125, 0.625, 0.1208], ["Si", 0.375, 0.875, 0.1208], ["Si", 0.625, 0.125, 0.1208], ["Si", 0.875, 0.375, 0.1208], ["Si", 0.625, 0.625, 0.1208], ["Si", 0.875, 0.875, 0.1208], ["Si", 0.9998, 0.0002, 0.0784], ["Si", 0.2502, 0.2499, 0.0801], ["Si", 0.9997, 0.5009, 0.0821], ["Si", 0.2498, 0.7489, 0.0805], ["Si", 0.501, 0.9991, 0.0829], ["Si", 0.7513, 0.2495, 0.0798], ["Si", 0.501, 0.4986, 0.0786], ["Si", 0.7508, 0.7493, 0.0799], ["Si", 0.1232, 0.3787, 0.0418], ["Si", 0.3792, 0.1209, 0.0426], ["Si", 0.1269, 0.8721, 0.0388], ["Si", 0.3721, 0.6238, 0.0389], ["Si", 0.6282, 0.3729, 0.0378], ["Si", 0.8748, 0.1266, 0.0373], ["Si", 0.6229, 0.8776, 0.0421], ["Si", 0.8781, 0.6226, 0.0406], ["Si", 0.9832, 0.2782, 0.0005], ["Si", 0.2773, 0.979, 0.0022], ["Si", 0.0225, 0.7232, 0.0004], ["Si", 0.2256, 0.5168, 0.9997], ["Si", 0.52, 0.221, 0.0015], ["Si", 0.7249, 0.0169, 0.0005], ["Si", 0.4789, 0.7742, 0.0029], ["Si", 0.7765, 0.4809, 0.9996], ["Si", 0.5983, 0.5999, 0.9402], ["Sr", 0.6375, 0.3862, 0.5517], ["O", 0.3785, 0.8764, 0.9871], ["O", 0.5224, 0.5542, 0.6128], ["O", 0.1623, 0.8485, 0.4999], ["Sr", 0.7773, 0.9674, 0.7504], ["Sr", 0.2262, 0.8608, 0.5684], ["Si", 0.7784, 0.9725, 0.6438], ["O", 0.441, 0.3156, 0.6187], ["Si", 0.2631, 0.6926, 0.8381], ["Si", 0.5598, 0.9796, 0.835], ["O", 0.9258, 0.2557, 0.8713], ["Sr", 0.3208, 0.641, 0.6701], ["Si", 0.6099, 0.6553, 0.4763], ["O", 0.1731, 0.6096, 0.5166], ["O", 0.1288, 0.3051, 0.5355], ["O", 0.7353, 0.0602, 0.6086], ["O", 0.8014, 0.0755, 0.5075], ["O", 0.51, 0.1001, 0.8582], ["Sr", 0.9828, 0.6936, 0.8613], ["O", 0.9384, 0.7851, 0.7972], ["O", 0.6774, 0.5596, 0.506], ["Sr", 0.3002, 0.0131, 0.8649], ["Sr", 0.8962, 0.5296, 0.5002], ["Si", 0.8521, 0.4388, 0.6173], ["O", 0.8464, 0.5394, 0.6542], ["O", 0.181, 0.5713, 0.8472], ["O", 0.5641, 0.8612, 0.8665], ["Si", 0.3947, 0.3872, 0.9375], ["O", 0.5037, 0.0204, 0.4497], ["Sr", 0.884, 0.051, 0.8479], ["Sr", 0.9627, 0.4084, 0.7029], ["O", 0.9544, 0.5835, 0.7504], ["Sr", 0.9291, 0.9024, 0.4955], ["Sr", 0.2932, 0.1997, 0.5724], ["O", 0.9912, 0.7047, 0.473], ["O", 0.1228, 0.6191, 0.9853], ["O", 0.0643, 0.2354, 0.9618], ["O", 0.98, 0.3602, 0.6242], ["Si", 0.1068, 0.1059, 0.9406], ["O", 0.6919, 0.0005, 0.8148], ["Sr", 0.9036, 0.1747, 0.5731], ["O", 0.1871, 0.8179, 0.8499], ["O", 0.2222, 0.6898, 0.4428], ["O", 0.3882, 0.4975, 0.7245], ["O", 0.5546, 0.7601, 0.5047], ["Si", 0.4911, 0.3939, 0.7379], ["Si", 0.8978, 0.3438, 0.8344], ["O", 0.1999, 0.1261, 0.7984], ["O", 0.2382, 0.2338, 0.4486], ["Sr", 0.2714, 0.3292, 0.6746], ["O", 0.7387, 0.3414, 0.6175], ["Si", 0.903, 0.9008, 0.9396], ["O", 0.6278, 0.4562, 0.7325], ["Sr", 0.4036, 0.1153, 0.757], ["O", 0.5473, 0.7173, 0.9643], ["Si", 0.1348, 0.7109, 0.4834], ["O", 0.8945, 0.8798, 0.6324], ["O", 0.4081, 0.4302, 0.5522], ["Sr", 0.603, 0.2068, 0.653], ["O", 0.6169, 0.6385, 0.8947], ["O", 0.503, 0.4881, 0.9432], ["O", 0.3627, 0.8707, 0.4149], ["O", 0.2828, 0.494, 0.6183], ["O", 0.7154, 0.7149, 0.4463], ["Sr", 0.2739, 0.0163, 0.4708], ["O", 0.47, 0.2745, 0.7081], ["O", 0.06, 0.4624, 0.4499], ["O", 0.4463, 0.9444, 0.8045], ["O", 0.3659, 0.351, 0.8932], ["Si", 0.914, 0.7279, 0.753], ["O", 0.2291, 0.0485, 0.9624], ["O", 0.0216, 0.3073, 0.8025], ["O", 0.5959, 0.6629, 0.8186], ["Si", 0.2906, 0.9763, 0.6665], ["O", 0.7304, 0.2085, 0.4444], ["Sr", 0.5638, 0.9895, 0.517], ["O", 0.7645, 0.3226, 0.8147], ["Sr", 0.0257, 0.2468, 0.4735], ["O", 0.8332, 0.8101, 0.5578], ["Si", 0.5436, 0.7142, 0.8595], ["O", 0.881, 0.3801, 0.9852], ["Sr", 0.1455, 0.8908, 0.7779], ["Sr", 0.4865, 0.7602, 0.7654], ["Si", 0.9469, 0.8462, 0.586], ["Si", 0.7372, 0.2019, 0.4931], ["O", 0.997, 0.0113, 0.9508], ["Si", 0.0802, 0.1886, 0.7768], ["Sr", 0.1871, 0.5081, 0.7666], ["O", 0.2285, 0.0997, 0.6469], ["O", 0.8185, 0.0516, 0.6824], ["Sr", 0.1358, 0.3602, 0.8804], ["O", 0.3525, 0.0219, 0.5391], ["O", 0.443, 0.9832, 0.6582], ["O", 0.8503, 0.5109, 0.5747], ["O", 0.9187, 0.488, 0.8436], ["O", 0.8917, 0.8801, 0.8935], ["O", 0.6033, 0.2117, 0.5129], ["O", 0.2716, 0.4468, 0.9592], ["Sr", 0.5494, 0.3096, 0.8459], ["O", 0.2826, 0.7011, 0.7896], ["O", 0.5164, 0.5733, 0.4469], ["Sr", 0.0171, 0.6965, 0.6645], ["O", 0.6224, 0.1195, 0.9861], ["O", 0.3953, 0.6886, 0.8623], ["O", 0.0386, 0.0379, 0.4439], ["O", 0.9581, 0.7748, 0.9599], ["O", 0.2616, 0.9793, 0.7145], ["O", 0.9922, 0.8231, 0.7238], ["Sr", 0.7497, 0.535, 0.7891], ["Sr", 0.6547, 0.6067, 0.6814], ["O", 0.4629, 0.3402, 0.7822], ["O", 0.4429, 0.27, 0.9635], ["Sr", 0.1027, 0.4986, 0.5758], ["O", 0.7759, 0.9407, 0.9623], ["O", 0.1108, 0.2467, 0.7324], ["O", 0.8689, 0.8833, 0.4188], ["O", 0.5686, 0.9695, 0.7243], ["O", 0.3819, 0.3925, 0.4192], ["O", 0.0437, 0.7346, 0.5937], ["O", 0.8276, 0.3099, 0.5105], ["O", 0.1409, 0.5249, 0.6932], ["O", 0.7669, 0.7324, 0.7409], ["O", 0.4923, 0.7612, 0.6924], ["Sr", 0.2846, 0.4385, 0.4896], ["Si", 0.416, 0.4538, 0.5999], ["O", 0.0161, 0.9693, 0.5696], ["Sr", 0.041, 0.0437, 0.6937], ["O", 0.9795, 0.0766, 0.7716], ["Sr", 0.6619, 0.6846, 0.5675], ["O", 0.882, 0.3652, 0.4155], ["O", 0.141, 0.1289, 0.8958], ["Si", 0.5412, 0.8984, 0.6837], ["O", 0.7261, 0.5515, 0.9598], ["O", 0.6651, 0.8757, 0.656], ["O", 0.2365, 0.8488, 0.6479]]}, "structure_after_r2scan": {"lattice_angstrom": [[10.88, 0.0, 0.0], [0.0, 10.88, 0.0], [0.0, 0.0, 33.777]], "sites_fractional": [["Si", 0.9748, 0.9823, 0.4025], ["Si", 0.2813, 0.2749, 0.4042], ["Si", 0.9944, 0.4639, 0.404], ["Si", 0.2615, 0.7589, 0.4014], ["Si", 0.475, 0.9696, 0.4055], ["Si", 0.7681, 0.2695, 0.3998], ["Si", 0.4779, 0.4985, 0.4024], ["Si", 0.7721, 0.7688, 0.4037], ["Si", 0.1321, 0.3672, 0.3615], ["Si", 0.3807, 0.1227, 0.365], ["Si", 0.1191, 0.873, 0.3636], ["Si", 0.3711, 0.6269, 0.3598], ["Si", 0.6235, 0.3829, 0.3644], ["Si", 0.8722, 0.1238, 0.3612], ["Si", 0.6237, 0.8704, 0.3647], ["Si", 0.8848, 0.6219, 0.3672], ["Si", 0.0012, 0.247, 0.3215], ["Si", 0.2482, 0.0019, 0.3237], ["Si", 0.9994, 0.7468, 0.3227], ["Si", 0.2476, 0.4988, 0.321], ["Si", 0.5017, 0.2507, 0.3234], ["Si", 0.7451, 0.9977, 0.3224], ["Si", 0.5016, 0.7504, 0.3217], ["Si", 0.7531, 0.5048, 0.3239], ["Si", 0.125, 0.125, 0.2818], ["Si", 0.375, 0.375, 0.2818], ["Si", 0.125, 0.625, 0.2818], ["Si", 0.375, 0.875, 0.2818], ["Si", 0.625, 0.125, 0.2818], ["Si", 0.875, 0.375, 0.2818], ["Si", 0.625, 0.625, 0.2818], ["Si", 0.875, 0.875, 0.2818], ["Si", 0.0, 0.0, 0.2416], ["Si", 0.25, 0.25, 0.2416], ["Si", 0.0, 0.5, 0.2416], ["Si", 0.25, 0.75, 0.2416], ["Si", 0.5, 0.0, 0.2416], ["Si", 0.75, 0.25, 0.2416], ["Si", 0.5, 0.5, 0.2416], ["Si", 0.75, 0.75, 0.2416], ["Si", 0.125, 0.375, 0.2013], ["Si", 0.375, 0.125, 0.2013], ["Si", 0.125, 0.875, 0.2013], ["Si", 0.375, 0.625, 0.2013], ["Si", 0.625, 0.375, 0.2013], ["Si", 0.875, 0.125, 0.2013], ["Si", 0.625, 0.875, 0.2013], ["Si", 0.875, 0.625, 0.2013], ["Si", 0.0, 0.25, 0.161], ["Si", 0.25, 0.0, 0.161], ["Si", 0.0, 0.75, 0.161], ["Si", 0.25, 0.5, 0.161], ["Si", 0.5, 0.25, 0.161], ["Si", 0.75, 0.0, 0.161], ["Si", 0.5, 0.75, 0.161], ["Si", 0.75, 0.5, 0.161], ["Si", 0.125, 0.125, 0.1208], ["Si", 0.375, 0.375, 0.1208], ["Si", 0.125, 0.625, 0.1208], ["Si", 0.375, 0.875, 0.1208], ["Si", 0.625, 0.125, 0.1208], ["Si", 0.875, 0.375, 0.1208], ["Si", 0.625, 0.625, 0.1208], ["Si", 0.875, 0.875, 0.1208], ["Si", 0.9992, 0.0012, 0.0784], ["Si", 0.2496, 0.2504, 0.0798], ["Si", 0.9991, 0.5012, 0.0816], ["Si", 0.2499, 0.749, 0.0805], ["Si", 0.4999, 0.0004, 0.0824], ["Si", 0.751, 0.2502, 0.0792], ["Si", 0.5014, 0.4987, 0.0784], ["Si", 0.7504, 0.7496, 0.0796], ["Si", 0.1227, 0.379, 0.041], ["Si", 0.3787, 0.1233, 0.0412], ["Si", 0.1262, 0.8725, 0.0389], ["Si", 0.3723, 0.6247, 0.0387], ["Si", 0.6281, 0.3741, 0.0365], ["Si", 0.8751, 0.1275, 0.0365], ["Si", 0.6231, 0.8792, 0.0415], ["Si", 0.8772, 0.6232, 0.0396], ["Si", 0.9835, 0.2791, 0.9992], ["Si", 0.277, 0.9778, 0.0021], ["Si", 0.023, 0.7243, 0.9998], ["Si", 0.2252, 0.5186, 0.9997], ["Si", 0.5207, 0.2221, 0.9997], ["Si", 0.7245, 0.0182, 0.9996], ["Si", 0.4787, 0.776, 0.0027], ["Si", 0.7775, 0.4815, 0.9978], ["Si", 0.5977, 0.6041, 0.9393], ["Sr", 0.6185, 0.3878, 0.549], ["O", 0.378, 0.8768, 0.9847], ["O", 0.4981, 0.5667, 0.605], ["O", 0.1534, 0.8486, 0.4981], ["Sr", 0.758, 0.0026, 0.7479], ["Sr", 0.2129, 0.8657, 0.5671], ["Si", 0.7631, 0.9947, 0.6393], ["O", 0.4242, 0.3274, 0.6155], ["Si", 0.2616, 0.703, 0.8335], ["Si", 0.5484, 0.9925, 0.8336], ["O", 0.9505, 0.26, 0.8536], ["Sr", 0.2991, 0.6546, 0.6665], ["Si", 0.6005, 0.6566, 0.4733], ["O", 0.1508, 0.609, 0.5146], ["O", 0.0951, 0.2963, 0.5376], ["O", 0.7232, 0.0818, 0.6035], ["O", 0.7948, 0.0814, 0.5038], ["O", 0.4866, 0.1018, 0.8595], ["Sr", 0.9845, 0.6936, 0.8595], ["O", 0.9477, 0.8072, 0.798], ["O", 0.6628, 0.5589, 0.5033], ["Sr", 0.3256, 0.9657, 0.8889], ["Sr", 0.8825, 0.5324, 0.4952], ["Si", 0.8283, 0.4535, 0.6153], ["O", 0.8288, 0.5607, 0.6502], ["O", 0.1819, 0.5774, 0.8379], ["O", 0.553, 0.8698, 0.8644], ["Si", 0.3952, 0.3915, 0.9368], ["O", 0.4995, 0.0183, 0.4492], ["Sr", 0.8898, 0.0465, 0.8442], ["Sr", 0.9417, 0.427, 0.7008], ["O", 0.9346, 0.6168, 0.7453], ["Sr", 0.9206, 0.9064, 0.4938], ["Sr", 0.277, 0.2031, 0.5701], ["O", 0.9801, 0.7092, 0.4686], ["O", 0.1245, 0.6221, 0.9842], ["O", 0.0652, 0.232, 0.9608], ["O", 0.9501, 0.3679, 0.6223], ["Si", 0.1085, 0.106, 0.9386], ["O", 0.6834, 0.0243, 0.8164], ["Sr", 0.9059, 0.1892, 0.5676], ["O", 0.186, 0.8247, 0.8489], ["O", 0.2164, 0.6882, 0.4418], ["O", 0.3686, 0.5006, 0.7203], ["O", 0.5475, 0.7638, 0.501], ["Si", 0.4751, 0.4022, 0.7353], ["Si", 0.891, 0.3594, 0.824], ["O", 0.1853, 0.1996, 0.7909], ["O", 0.232, 0.2358, 0.4476], ["Sr", 0.2539, 0.3395, 0.6723], ["O", 0.7036, 0.3723, 0.6196], ["Si", 0.9014, 0.9008, 0.9381], ["O", 0.6103, 0.4671, 0.7283], ["Sr", 0.3884, 0.1301, 0.756], ["O", 0.5478, 0.7215, 0.9637], ["Si", 0.1225, 0.7126, 0.4812], ["O", 0.886, 0.9085, 0.6298], ["O", 0.3835, 0.4304, 0.5479], ["Sr", 0.5824, 0.2136, 0.65], ["O", 0.6096, 0.6473, 0.8938], ["O", 0.5032, 0.4924, 0.9429], ["O", 0.3594, 0.8686, 0.4138], ["O", 0.2628, 0.5033, 0.6148], ["O", 0.7121, 0.71, 0.4442], ["Sr", 0.2692, 0.0165, 0.4697], ["O", 0.4558, 0.2815, 0.7059], ["O", 0.0551, 0.4636, 0.4476], ["O", 0.4474, 0.9568, 0.7998], ["O", 0.3693, 0.3602, 0.8918], ["Si", 0.9006, 0.7607, 0.7544], ["O", 0.2279, 0.0403, 0.9606], ["O", 0.9826, 0.3444, 0.7814], ["O", 0.5853, 0.6691, 0.8172], ["Si", 0.2758, 0.9888, 0.6638], ["O", 0.7205, 0.2118, 0.4412], ["Sr", 0.558, 0.9931, 0.5171], ["O", 0.7489, 0.3357, 0.8124], ["Sr", 0.0166, 0.2465, 0.4712], ["O", 0.8167, 0.8275, 0.5569], ["Si", 0.5369, 0.7209, 0.8582], ["O", 0.8809, 0.3798, 0.9828], ["Sr", 0.1435, 0.9137, 0.7777], ["Sr", 0.4964, 0.7767, 0.7611], ["Si", 0.9334, 0.8616, 0.5842], ["Si", 0.7266, 0.2058, 0.4899], ["O", 0.9956, 0.0135, 0.9463], ["Si", 0.0596, 0.2193, 0.7658], ["Sr", 0.1684, 0.5374, 0.7623], ["O", 0.2177, 0.1102, 0.642], ["O", 0.7963, 0.075, 0.6784], ["Sr", 0.17, 0.322, 0.8586], ["O", 0.3425, 0.0238, 0.5378], ["O", 0.4274, 0.9865, 0.6535], ["O", 0.8295, 0.5169, 0.5712], ["O", 0.907, 0.5028, 0.8348], ["O", 0.8873, 0.8775, 0.8921], ["O", 0.5924, 0.2139, 0.5096], ["O", 0.2754, 0.4478, 0.9601], ["Sr", 0.5446, 0.3101, 0.8437], ["O", 0.2848, 0.7228, 0.7856], ["O", 0.507, 0.5762, 0.4437], ["Sr", 0.9904, 0.7165, 0.6653], ["O", 0.6223, 0.1198, 0.984], ["O", 0.3875, 0.7002, 0.8616], ["O", 0.0333, 0.0381, 0.4426], ["O", 0.9598, 0.7781, 0.9593], ["O", 0.2496, 0.9989, 0.7117], ["O", 0.9721, 0.8541, 0.723], ["Sr", 0.7365, 0.5504, 0.7841], ["Sr", 0.6166, 0.5832, 0.6687], ["O", 0.4547, 0.3498, 0.7801], ["O", 0.4461, 0.2707, 0.9609], ["Sr", 0.0795, 0.5039, 0.5745], ["O", 0.7759, 0.9426, 0.9611], ["O", 0.0847, 0.2548, 0.7189], ["O", 0.8629, 0.8849, 0.4169], ["O", 0.5549, 0.9771, 0.7191], ["O", 0.3772, 0.3919, 0.4161], ["O", 0.0241, 0.7463, 0.5931], ["O", 0.8142, 0.3161, 0.507], ["O", 0.1204, 0.545, 0.6893], ["O", 0.7512, 0.7735, 0.7493], ["O", 0.4866, 0.7646, 0.6866], ["Sr", 0.2731, 0.4514, 0.4843], ["Si", 0.3929, 0.4617, 0.595], ["O", 0.0082, 0.9777, 0.5652], ["Sr", 0.0233, 0.0531, 0.6877], ["O", 0.9753, 0.0943, 0.7679], ["Sr", 0.6556, 0.6881, 0.5634], ["O", 0.8773, 0.3669, 0.4135], ["O", 0.1532, 0.1207, 0.8941], ["Si", 0.5298, 0.9049, 0.6785], ["O", 0.7267, 0.5537, 0.9579], ["O", 0.6526, 0.8937, 0.6497], ["O", 0.2155, 0.8614, 0.6471]]}, "definitions": "The barrier for holes is the channel's valence edge less the insulator's, and that for electrons is the insulator's conduction edge less the channel's. By our own rule, the glass's valence edge passes over one filled level for every 20 anions, which in oxides usually puts it 0.2 to 0.7 eV under the highest, and with nitrogen can put it further. Its conduction edge passes over up to as many empty levels that are spread over fewer than ten atoms.", "run_times": ["r²SCAN and HSE06 on the channel's crystal in our DFT code (8 atoms): 26 s on 16 vCPUs (Intel Xeon).", "melt, quench and vibrations of the glass with PET-MAD, 6 runs (108 atoms): 1,565 to 3,192 s each on 4 vCPUs (AMD EPYC).", "r²SCAN relaxation of the glass in our DFT code, 6 runs (108 atoms): 127 to 496 s each on 16 vCPUs (AMD EPYC, Intel Xeon).", "levels of the glass in our DFT code, once with HSE06 and twice with dielectric-dependent PBE0, 6 runs (108 atoms): 203 to 370 s each on 16 vCPUs (AMD EPYC, Intel Xeon).", "melt and quench of the insulator on the channel with PET-MAD, 10 runs (224 atoms): 616 to 2,102 s each on 16 vCPUs (AMD EPYC, Intel Xeon).", "r²SCAN relaxation of the stack in our DFT code, 10 runs (224 atoms): 123 to 232 s each on 16 vCPUs (AMD EPYC, Intel Xeon)."]}